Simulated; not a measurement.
{"formula": "RbDyO2", "space_group": "R-3m", "property": "point defect", "of": {"defect": "interstitial O"}, "method": {"name": "r²SCAN supercell at one k-point, searched from several starting structures in PBEsol, corrected for its size, and set against HSE06's band edges", "program": "VASP 6.6.1, with our DFT code for the band edges and the permittivity, and pydefect 0.10.1 for the correction"}, "notes": ["Charges from +2 to −2 were calculated, in a supercell of 48 atoms whose images lie 9.7 Å apart. There, at one mean-value k-point, away from Γ, VASP relaxed 17 defect structures with PBEsol, and then, with r²SCAN, the best at each charge that the defect held. A relaxation stops, often at its first step in the second functional, once it is predicted to gain under 4 meV more in the first or 8 meV in the second, and that gain is counted. One that runs out of steps may have up to 50 meV left. The size correction (after Kumagai and Oba) uses a static permittivity of 10.0 to 17.0 by axis.", "Aligned by the mean electrostatic potential, HSE06's valence-band top lies 0.72 eV below r²SCAN's, and its conduction-band bottom 0.27 eV above r²SCAN's, whose gap is 4.08 eV with the supercell's settings. The 4f electrons of Dy are held in the core, so any band edge, level or trapping that they would bring is left out. Unless it is said below, a deep level stays put while those edges move, so its depth changes by that edge's shift.", "The remaining notes are on the crystal's structure and ground state.", "Dy is calculated as trivalent, with its 4f electrons held in the core, so their moment and levels are left out. Its PAW file is pslibrary's, regenerated with an added f projector that was set by agreement with VASP.", "The gap in r²SCAN is usually too narrow, but the 4f levels that are left out, above all Pr's and Tb's, can really lie inside a wide gap, and make the real one narrower still."], "caution": "Some of these results are doubtful; see the notes after them.", "values": {"host_band_gap_eV": 5.08, "stable_charges": [1, 0, -2], "further_charges_may_be_stable": true, "transition_levels": [{"charges": "+1/0", "above_valence_band_eV": 0.91, "below_conduction_band_eV": 4.17}, {"charges": "0/-2", "above_valence_band_eV": 3.17, "below_conduction_band_eV": 1.9}], "formation_energy_with_fermi_level_at_valence_band_top_eV": {"+2": 1.52, "+1": 1.21, "0": 2.11, "-1": 5.31, "-2": 8.46}, "formation_energy_with_fermi_level_in_mid_gap_eV": 2.11, "growth_for_these_energies": {"favours_the_defect": "most", "chemical_potentials_from_elements_at_0_K_eV": {"O": -1.1}, "in_equilibrium_with": ["O₂ gas at 1000 K and 1 bar"]}, "opposite_growth": {"chemical_potentials_from_elements_at_0_K_eV": {"O": -4.25}, "in_equilibrium_with": ["elemental Rb", "solid Dy₂O₃ from the Materials Project"], "adds_to_formation_energy_eV": 3.15}, "unpaired_electrons": {"+1": 1, "0": 0, "-2": 0}, "capture_of_a_carrier": {"charge_before": -2, "captures": "hole", "zero_phonon_line_eV": 3.15, "relaxation_energy_eV": 1.34, "mean_phonon_energy_meV": 36, "huang_rhys_factor": 37.8, "classical_barrier_to_nonradiative_capture_eV": 0.61, "emission_peak_if_radiative_eV": 1.8, "emission_width_at_300_K_eV": 0.67}}, "structure": {"cell": {"a": 3.478, "c": 19.527}, "sites": [["Rb", "3a", 0, 0, 0], ["Dy", "3b", 0, 0, 0.5], ["O", "6c", 0, 0, 0.2253]], "relaxed_in": "r²SCAN", "starting_structure": "a measured one from the Crystallography Open Database"}, "ground_state": {"method": "r²SCAN", "program": "our DFT code", "energy_above_hull_meV_per_atom": 0, "magnetic_order_without_4f_moments": "none"}, "notes_on_the_results": {"notes": ["The level (0/−2) takes more than one electron at once, but there the charge −1 lies 0.03 eV higher, so near that a negative U isn't shown.", "At a charge of −2, it has 1 Dy at 2.03 Å and 3 Rb at 2.41 Å. At a charge of 0, it has 1 O at 1.49 Å, and one O atom has moved 0.8 Å away from it. At a charge of +1, with one unpaired electron and 56% of the atoms' spin on two O, it has 1 O at 1.42 Å.", "From its element at 0 K, whatever else that would form, it costs 1.10 eV less.", "At a charge of −2 the defect can capture a hole from the valence-band top, which frees 3.15 eV. The atoms then move, by 5.8 amu^½ Å in mass-weighted distance, and give 1.34 eV to phonons, so the emission peaks at 1.80 eV. Of that relaxation, 0.49 eV is the correction for the cell's size, mostly for the ions' polarisation beyond it. The motion and its forces are only those within the cell. By the forces that set off that motion, the phonons' mean energy is 36 meV, and so the Huang–Rhys factor is 38. That makes the band 0.51 eV wide at half its height in the cold, and 0.67 eV at 300 K. The two states' parabolas cross 0.61 eV up, which is the classical barrier to capture without light. Any error in HSE06's gap passes into these energies. This capture is at the level (−1/−2), 3.15 eV above the valence-band top and 1.93 eV below the conduction-band bottom. That isn't among the levels above, since the state at a charge of −1 misses being stable by 0.03 eV where it comes nearest. In that state, with one unpaired electron and 84% of the atoms' spin on two O, it has 1 Dy at 2.13 Å, 1 O at 2.14 Å and 3 Rb at 2.45 to 2.59 Å. Stiff modes rule the phonons' mean energy, so the Huang–Rhys factor is a lower bound. The hole is taken from its band's edge, though by this method it first traps itself in this crystal, by 0.49 eV, which would lower the zero-phonon line by as much. In our tests in GaN, this method's emission peaks were 0.15 to 0.9 eV too low.", "O₂ is taken as no richer than at 1000 K and 1 bar, and all else is at 0 K. With the Fermi level less than 0.85 eV below the conduction-band bottom its energy is below zero, so it would form until it had pushed the Fermi level back.", "At a charge of +2, where it isn't stable, the last carriers may be the band's own, which only so small a cell holds near the defect. Each charge's spin was chosen at a k-point that splits degenerate levels, and in PBEsol unless another came close there, so a higher one may be the true one. Only its likeliest places were calculated, so a lower one may have been missed. Only the nearest neighbours are listed, so longer bonds may be left out. HSE06 often makes so wide a gap too narrow, by a few tenths of an eV or, in the widest, by over 2 eV, so levels may lie further from one edge or both than is given, and one just inside the true gap may be missed. The edges' error also passes into the formation energies of charged states, and of those with a shallow or localised carrier.", "Another form of this crystal is 2 meV per atom lower, so this one may be unstable to a distortion that this supercell can't hold."], "on_the_method": {"known_error": "This sort of defect wasn't checked systematically, but donors' levels deeper than 0.1 eV were 0.4 eV from measured ones on average, and anion vacancies' 0.6 eV; formation energies were 0.5 eV off for Schottky and Frenkel pairs, nearly all in halides, and a like calculation of neutral oxygen vacancies was 0.8 eV off."}}, "run_times": {"this_property": ["Our DFT code, r²SCAN single point (4 atoms, 196 k-points): 5 s on 4 vCPUs (AMD EPYC).", "Our DFT code, HSE06 single point with band energies (4 atoms, 81 k-points, bands at 2 k-points): 19 s on 16 vCPUs (AMD EPYC).", "Our DFT code, r²SCAN single point with band energies (4 atoms, 432 k-points, bands at 4 k-points): 7 s on 4 vCPUs (AMD EPYC).", "Our DFT code, r²SCAN DFPT Γ-point phonons, permittivity and Born charges with their ground state (4 atoms, 196 k-points, 256-point k-mesh for the field's response in a reduced basis, 672-point k-mesh for the sum of the electric susceptibility): 99 s on 4 vCPUs (Intel Xeon 6975P-C).", "pydefect, finite-size charge corrections, 18 runs: 2 to 4 s each on 4 vCPUs (AMD EPYC), summing to 51 s.", "Its runs, timed or not, include those on the perfect crystal, and any on an element, but not those behind its hull of competing phases."]}}